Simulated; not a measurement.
{"formula": "RbCaScCl6", "space_group": "P-31c", "property": "band gap under pressure", "method": {"name": "r²SCAN+rVV10, from cells of slightly less and more volume with the shape and atoms relaxed, at 0 K", "program": "dft", "known_error": "In our tests of r²SCAN on nine mostly stiff crystals without moments, the gap's dE/d ln V was on average 1.0 eV from the measured one and its dE/dP 7 meV per GPa, though a soft crystal's error per GPa can be many times that."}, "notes": ["The remaining notes are on the crystal's structure and ground state.", "The gap of a halide in r²SCAN+rVV10 is typically 25 to 35% too narrow, by our tests."], "caution": "Some of these results are doubtful; see the notes after them.", "structure": {"cell": {"a": 6.852, "c": 13.732}, "sites": [["Rb", "2b", 0, 0, 0], ["Ca", "2c", "1/3", "2/3", 0.25], ["Sc", "2d", "2/3", "1/3", 0.25], ["Cl", "12i", 0.0246, 0.3851, 0.6439]], "relaxed_in": "r²SCAN+rVV10", "starting_structure": "a calculated one from the Alexandria database"}, "values": {"gap_slope_with_pressure_meV_per_GPa": null, "gap_slope_with_log_volume_eV": null, "least_direct_gap_slope_with_log_volume_eV": -0.62, "hydrostatic_bulk_modulus_GPa": 13.1}, "ground_state": {"method": "r²SCAN+rVV10", "program": "dft", "energy_above_hull_meV_per_atom": 22, "band_gap_eV": 4.73, "magnetic_order": "none"}, "notes_on_the_results": {"notes": ["With 2% less and more volume (steps of 0.02 in ln V), and the shape and atoms relaxed, the pressure changes by +0.27 and −0.26 GPa, which is a bulk modulus of 13.1 GPa. Each 1% of volume changes a by 0.01% and c by 0.97%.", "The r²SCAN+rVV10 gap changes by +1 meV when squeezed and by −12 meV when stretched. Those make no single slope. The squeezed side alone gives a dE/d ln V of −0.05 eV and the stretched side −0.61, and neither counts as a result.", "The least direct gap changes by +9 meV when squeezed and by −15 meV when stretched, so its dE/d ln V is −0.62 eV and its dE/dP is 47.4 meV per GPa. The two sides differ, so that slope is rough.", "A slope of under 1 eV in the volume is within the method's error, so even its sign is unsure."]}, "run_times": {"this_property": ["r²SCAN+rVV10 relaxation in a fixed cell, 5 runs (18 atoms, 75 k-points): from 5 s (1 step) to 28 s (4 steps) on 16 vCPUs, summing to 93 s.", "r²SCAN+rVV10 single point with band energies, 3 runs (18 atoms, 32 k-points, bands at 22 k-points): 5 to 14 s each on 16 vCPUs, summing to 24 s.", "Together these used 31 vCPU-minutes."]}}